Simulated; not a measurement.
{"property": "binding energies and charge levels of a defect pair", "host": "α-quartz SiO₂", "formula": "SiO2", "space_group": "P3_221", "defect": "Al on a site of Si next to Mg on a site of Si", "symbol": "Al_Si–Mg_Si", "method": "The defects' values and the gaps are calculated by DFT, and not measured. The main ones are the hybrid HSE06's, with PBE0's and r²SCAN's beside them where those were obtained. The program is the DFT code (and for some runs version 0.2.0), a plane-wave PAW code, at 420 eV, with one mean-value k-point in each supercell. In every functional the cell is held at r²SCAN's lattice, and the host's sites and the distances between them are r²SCAN's. At each charge r²SCAN relaxed many starts in the small cell (sites, bonds made or broken, spins and random moves), and the best of those in the main cell. HSE06 then relaxed the best few at the charges that might be stable, with further starts where a carrier might settle on one atom. PBE0, whose gap is wider, relaxed HSE06's lowest states again. Charged cells have Kumagai and Oba's correction (Phys. Rev. B 89, 195205), by our own code, with the static permittivity. Band edges are the perfect crystal's in the same functional, a hybrid's from a coarse mesh plus r²SCAN's change to a fine one, and they aren't shifted to the measured gap. As a check of the size, r²SCAN's lowest structures were relaxed again in the large cell. There is no spin–orbit coupling, dispersion term or vibrational energy. Each run's spin is collinear and fixed. Open shells with no net spin were tried only on dangling bonds in a covalent crystal, or where some moments had turned over by themselves. Holes on separate anions were mostly tried only with parallel spins, so their net spin is undecided.", "known_error": "Against 60 measured levels of pairs, most of them in Si and none a deep one in an oxide, this method's HSE06 missed by 0.09 eV on average and by at most 0.42, so close levels or spins may be in the wrong order, and 14 of the 60 came out metastable or at or beyond a band's edge. Against 18 measured binding energies HSE06 missed by 0.21 eV on average and by at most 0.74, nearly always binding too strongly. Other functionals' values weren't checked against measurements. Levels in wide-gap oxides and nitrides are probably less sure, since they move with the share of exact exchange. The large cell moved about 95% of r²SCAN's levels and bindings by 0.09 eV or less, though it tends to move a layered host's further. Searching 61 defects again, with three times the random moves, found a lower state in HSE06 for 5 of them, by 0.2 to 0.5 eV, and at 7 of 183 stable charges.", "definitions": "The two parts are nearest neighbours of their kinds of site, and an interstitial lies beside its partner or on an atom beside it. A binding energy is the separate parts' energy less the pair's, so it's positive where they attract. At a fixed charge the parts share it in the cheapest way that their counted states allow, which may leave a hole (h⁺) or an electron (e⁻) to the crystal. At a given Fermi level each has its own stable charge, and electrons come and go at that level. A neutral defect is the lowest of its neutral state and its charged ones with their carriers given to the crystal, at the band's edge or self-trapped. Each charge has the lowest sites, shape and spin that were found for it, so a level may join states on unlike sites. Levels are thermodynamic. Stable charges, structures and unlabelled values are HSE06's. A level at or just beyond an edge is of a localised state, and may lie inside the real gap, above all where HSE06's is too narrow. Another functional's values are for the same charges, from its own valence band, and may lie outside its own gap. They're left out where no such state was obtained in it, or its lowest isn't counted. A state isn't counted if a carrier has over 30% of its weight spread on the far half of the atoms, so shallow, hydrogen-like levels are missing, and such a donor or acceptor shows as charged across the gap. Nor is one in which the host breaks down at an extreme charge, by joining its anions with more holes than the parts bring or by further atoms leaving their sites, though most that have a milder charge's shape do count, as do most pairs with v_O at +2. Such states weren't searched in full. A state's energy is its cell's less the perfect cell's, with its electrons exchanged at the valence band's top and no reservoir for its atoms. Its nearest atoms are in Å from its middle. An atom's moment is the spin in its share of the cell, which can be a neighbour's dangling bond's. A small v is a vacancy.", "notes_with_values_in_HSE06_unless_they_name_another_method": ["Some of these results are doubtful; see the notes after them."], "band_gap_eV": {"HSE06": 7.78, "PBE0": 8.55, "r2SCAN": 6.6}, "binding_energies": {"at_fixed_charge": [{"reaction": "Al_Si(+1) + Mg_Si(+1) → Al_Si–Mg_Si(+2)", "doubt": "Undecided, since in HSE06 it would move by -0.5 eV with the rearranged states that aren't counted.", "binding_eV": {"HSE06": 1.99, "r2SCAN": 1.05, "r2SCAN_in_the_large_cell": 0.92}}, {"reaction": "Al_Si(0) + Mg_Si(+1) → Al_Si–Mg_Si(+1)", "doubt": "Undecided, since in HSE06 it would move by +0.4 eV with the rearranged states that aren't counted.", "binding_eV": {"HSE06": 1.96, "r2SCAN": 1.36, "r2SCAN_in_the_large_cell": 1.27}}, {"reaction": "Al_Si(0) + Mg_Si(0) → Al_Si–Mg_Si(0)", "binding_eV": {"HSE06": 1.98, "PBE0": 1.99, "r2SCAN": 1.21, "r2SCAN_in_the_large_cell": 1.29}}, {"reaction": "Al_Si(-1) + Mg_Si(0) → Al_Si–Mg_Si(-1)", "binding_eV": {"HSE06": 0.93, "PBE0": 0.93, "r2SCAN": 0.53, "r2SCAN_in_the_large_cell": 0.61}}, {"reaction": "Al_Si(-1) + Mg_Si(-1) → Al_Si–Mg_Si(-2)", "binding_eV": {"HSE06": -0.29, "PBE0": -0.28, "r2SCAN": -0.61, "r2SCAN_in_the_large_cell": -0.58}}, {"reaction": "Al_Si(-1) + Mg_Si(-2) → Al_Si–Mg_Si(-3)", "binding_eV": {"HSE06": -2.19, "PBE0": -2.19, "r2SCAN": -2.17, "r2SCAN_in_the_large_cell": -2.14}}], "by_fermi_level_in_HSE06": [{"fermi_level": "the valence band's top", "reaction": "Al_Si(+1) + Mg_Si(+1) → Al_Si–Mg_Si(+2)", "binding_eV": {"HSE06": 1.99}}, {"fermi_level": "mid-gap", "reaction": "Al_Si(-1) + Mg_Si(-2) → Al_Si–Mg_Si(-2) + e⁻", "binding_eV": {"HSE06": -1.16}}, {"fermi_level": "the conduction band's bottom", "reaction": "Al_Si(-1) + Mg_Si(-2) → Al_Si–Mg_Si(-3)", "binding_eV": {"HSE06": -2.19}}], "between_neutral_defects_in_HSE06": {"binding_eV": {"HSE06": 1.98}, "with_their_carriers_in_the_crystal": []}}, "stable_charges_in_HSE06": [2, 1, 0, -1, -2, -3], "charge_transition_levels": [{"transition": "(+2/+1)", "above_valence_band_eV": {"HSE06": 0.21, "PBE0": 0.61, "r2SCAN": -0.5, "r2SCAN_in_the_large_cell": -0.52}, "below_conduction_band_in_HSE06_eV": 7.57}, {"transition": "(+1/0)", "above_valence_band_eV": {"HSE06": 1.14, "PBE0": 1.54, "r2SCAN": 0.32, "r2SCAN_in_the_large_cell": 0.14}, "below_conduction_band_in_HSE06_eV": 6.64}, {"transition": "(0/-1)", "above_valence_band_eV": {"HSE06": 2.37, "PBE0": 2.76, "r2SCAN": 1.53, "r2SCAN_in_the_large_cell": 1.53}, "below_conduction_band_in_HSE06_eV": 5.41}, {"transition": "(-1/-2)", "above_valence_band_eV": {"HSE06": 3.36, "PBE0": 3.75, "r2SCAN": 2.33, "r2SCAN_in_the_large_cell": 2.38}, "below_conduction_band_in_HSE06_eV": 4.42}, {"transition": "(-2/-3)", "above_valence_band_eV": {"HSE06": 4.92, "PBE0": 5.32, "r2SCAN": 4.02, "r2SCAN_in_the_large_cell": 4.0}, "below_conduction_band_in_HSE06_eV": 2.86}], "parts_alone": {"Al_Si": {"stable_charges_in_HSE06": [1, 0, -1], "charge_transition_levels": [{"transition": "(+1/0)", "above_valence_band_eV": {"HSE06": 0.18, "PBE0": 0.56, "r2SCAN": -0.19, "r2SCAN_in_the_large_cell": -0.17}, "below_conduction_band_in_HSE06_eV": 7.6}, {"transition": "(0/-1)", "above_valence_band_eV": {"HSE06": 1.32, "PBE0": 1.71, "r2SCAN": 0.85, "r2SCAN_in_the_large_cell": 0.85}, "below_conduction_band_in_HSE06_eV": 6.46}]}, "Mg_Si": {"stable_charges_in_HSE06": [1, 0, -1, -2], "charge_transition_levels": [{"transition": "(+1/0)", "above_valence_band_eV": {"HSE06": 1.17, "r2SCAN": 0.16, "r2SCAN_in_the_large_cell": 0.15}, "below_conduction_band_in_HSE06_eV": 6.62}, {"transition": "(0/-1)", "above_valence_band_eV": {"HSE06": 2.14, "PBE0": 2.54, "r2SCAN": 1.19, "r2SCAN_in_the_large_cell": 1.19}, "below_conduction_band_in_HSE06_eV": 5.65}, {"transition": "(-1/-2)", "above_valence_band_eV": {"HSE06": 3.03, "PBE0": 3.41, "r2SCAN": 2.46, "r2SCAN_in_the_large_cell": 2.44}, "below_conduction_band_in_HSE06_eV": 4.76}]}}, "states": [{"method": "HSE06", "charge": 3, "stable_for_fermi_levels_eV": null, "net_spin_μB": 4, "structure": "One Mg lies between the sites, with 6 O at 2.07 to 2.47 Å. One Al lies between the sites, with 4 O at 1.69 to 1.97 Å. A 4-fold site of Si is empty, 4.71 Å from the Mg and 1.30 Å from the Al. A 4-fold site of Si is empty, 1.92 Å from the Mg and 2.14 Å from the Al. The two empty sites are 3.06 Å apart. Those two atoms are 3.52 Å apart. Of the host's other atoms, these have drawn together: O–O from 2.62 to 1.30 Å. Its largest moments, in μB, are 1.27 on O, 0.86 on O, 0.56 on O, 0.48 on O, 0.41 on O and 0.12 on O.", "energy_eV": {"HSE06": -1180.682}, "of_which_Kumagai_Oba_correction_eV": 3.068}, {"method": "HSE06", "charge": 2, "stable_for_fermi_levels_eV": [0.0, 0.21], "net_spin_μB": 3, "structure": "One Mg lies between the sites, with 6 O at 2.02 to 2.42 Å. One Al lies between the sites, with 4 O at 1.68 to 2.02 Å. A 4-fold site of Si is empty, 4.66 Å from the Mg and 1.26 Å from the Al. A 4-fold site of Si is empty, 1.86 Å from the Mg and 2.19 Å from the Al. The two empty sites are 3.06 Å apart. Those two atoms are 3.53 Å apart. Of the host's other atoms, these have drawn together: O–O from 2.62 to 1.31 Å. Its largest moments, in μB, are 0.92 on O, 0.85 on O, 0.60 on O and 0.36 on O.", "energy_eV": {"HSE06": -1181.485}, "of_which_Kumagai_Oba_correction_eV": 1.41, "nearest_atoms": ["Mg 1.71 0.85 -1.56", "Al -1.02 0.14 0.57", "O 1.81 -0.24 0.60", "O 0.71 -0.81 1.00", "O -1.20 0.71 2.14", "O -1.94 -2.03 2.06", "O -2.48 -0.37 -0.09", "O -0.15 0.98 -0.79", "O 1.31 -1.20 -1.93", "O 3.36 0.44 -2.78", "O 0.58 2.13 -2.91", "O 3.27 2.39 -1.31"], "next_state_found": {"method": "HSE06", "higher_by_eV": {"HSE06": 0.0}, "net_spin_μB": 1, "structure": "One Mg lies between the sites, with 6 O at 2.02 to 2.41 Å. One Al lies between the sites, with 4 O at 1.67 to 2.03 Å. A 4-fold site of Si is empty, 4.67 Å from the Mg and 1.26 Å from the Al. A 4-fold site of Si is empty, 1.87 Å from the Mg and 2.19 Å from the Al. The two empty sites are 3.06 Å apart. Those two atoms are 3.54 Å apart. Of the host's other atoms, these have drawn together: O–O from 2.62 to 1.31 Å. Its largest moments, in μB, are -0.91 on O, 0.85 on O, 0.60 on O and 0.35 on O. With opposed moments it may be a broken-symmetry stand-in, in which case the true spin state and the gaps to other spins may differ."}}, {"method": "HSE06", "charge": 1, "stable_for_fermi_levels_eV": [0.21, 1.14], "net_spin_μB": 2, "structure": "One Mg lies between the sites, with 6 O at 1.88 to 2.48 Å. One Al lies between the sites, with 4 O at 1.68 to 1.99 Å. A 4-fold site of Si is empty, 4.57 Å from the Mg and 1.27 Å from the Al. A 4-fold site of Si is empty, 1.72 Å from the Mg and 2.17 Å from the Al. The two empty sites are 3.06 Å apart. Those two atoms are 3.45 Å apart. Of the host's other atoms, these have drawn together: O–O from 2.62 to 1.31 Å. Its largest moments, in μB, are 0.92 on O, 0.60 on O and 0.35 on O.", "energy_eV": {"HSE06": -1181.273}, "of_which_Kumagai_Oba_correction_eV": 0.342, "nearest_atoms": ["Mg 1.65 0.66 -1.60", "Al -0.98 0.20 0.58", "O 1.80 -0.14 0.68", "O 0.71 -0.75 1.05", "O -1.90 -1.96 2.09", "O -1.20 0.81 2.14", "O 1.22 -1.15 -1.80", "O -2.46 -0.34 -0.03", "O -0.16 1.10 -0.74", "O 3.38 0.48 -2.78"], "next_state_found": {"method": "HSE06", "higher_by_eV": {"HSE06": 1.43}, "net_spin_μB": 0, "structure": "One Al lies 0.44 Å from a 4-fold site of Si, with 4 O at 1.64 to 1.83 Å. One Mg lies 0.38 Å from a 4-fold site of Si, with 4 O at 1.84 to 2.00 Å. Those two atoms are 3.18 Å apart. Of the host's other atoms, these have drawn together: O–O from 2.65 to 1.49 Å. Its largest moments, in μB, are -0.85 on O and 0.79 on O. With opposed moments it may be a broken-symmetry stand-in, in which case the true spin state and the gaps to other spins may differ."}}, {"method": "HSE06", "charge": 0, "stable_for_fermi_levels_eV": [1.14, 2.37], "net_spin_μB": 1, "structure": "One Mg lies between the sites, with 4 O at 1.86 to 2.36 Å. One Al lies 0.39 Å from a 4-fold site of Si, with 4 O at 1.68 to 2.03 Å. One O lies between the sites, with 1 O at 1.30 Å and 1 Al at 2.03 Å. One O lies between the sites, with 1 Si at 1.65 Å, 1 Al at 1.74 Å and 1 Mg at 2.36 Å. A 2-fold site of O is empty, 3.68 Å from the Mg, 1.99 Å from the Al and 3.88 Å from the O. A 4-fold site of Si is empty, 1.57 Å from the Mg, 2.85 Å from the Al and 1.63 Å from the O. A 2-fold site of O is empty, 1.63 Å from the Mg, 1.52 Å from the Al and 1.66 Å from the O. Its largest moments, in μB, are 0.54 on O and 0.41 on O.", "energy_eV": {"HSE06": -1180.129}, "of_which_Kumagai_Oba_correction_eV": 0, "nearest_atoms": ["Mg -0.56 0.64 -1.59", "Al 0.43 -0.32 1.22", "O -1.54 0.12 0.92", "O 1.28 -0.06 -0.28", "O -2.46 -0.76 0.63", "Si 2.85 -0.05 -0.75", "O -1.30 -1.03 -1.95", "O 0.29 -1.89 1.81", "O 0.75 0.92 2.33", "O 3.94 0.03 0.43", "O -2.07 1.69 -1.26", "O 0.85 0.75 -3.12", "O 6.61 -0.38 0.09"], "next_state_found": {"method": "HSE06", "higher_by_eV": {"HSE06": 0.19}, "net_spin_μB": 1, "structure": "One Mg lies between the sites, with 4 O at 1.84 to 2.29 Å. One Al lies on a 4-fold site of Si, with 4 O at 1.68 to 2.10 Å. A 4-fold site of Si is empty, 1.47 Å from the Mg and 2.92 Å from the Al. Those two atoms are 4.27 Å apart. Of the host's other atoms, these have drawn together: O–O from 2.62 to 1.30 Å. Its largest moments, in μB, are 0.63 on O and 0.32 on O."}}, {"method": "HSE06", "charge": -1, "stable_for_fermi_levels_eV": [2.37, 3.36], "net_spin_μB": 0, "structure": "One Mg lies 0.63 Å from a 4-fold site of Si, with 4 O at 1.80 to 2.03 Å. One Al lies 0.39 Å from a 4-fold site of Si, with 4 O at 1.69 to 1.88 Å. Those two atoms are 3.13 Å apart. Of the host's other atoms, these have drawn together: O–O from 2.65 to 1.47 Å.", "energy_eV": {"HSE06": -1177.759}, "of_which_Kumagai_Oba_correction_eV": 0.342, "nearest_atoms": ["Mg -1.32 0.55 -0.63", "Al 1.32 -0.55 0.63", "O 0.55 -1.87 1.33", "O 2.94 -0.74 0.11", "O 1.25 0.86 1.65", "O -1.80 1.86 -1.76", "O -2.24 -0.43 0.62", "O 0.45 -0.24 -1.01", "O -0.60 -1.05 -1.64"], "next_state_found": {"method": "HSE06", "higher_by_eV": {"HSE06": 0.03}, "net_spin_μB": 0, "structure": "One Mg lies between the sites, with 4 O at 1.85 to 2.41 Å. One Al lies 0.47 Å from a 4-fold site of Si, with 4 O at 1.70 to 1.82 Å. One O lies between the sites, with 1 O at 1.44 Å, 1 Al at 1.82 Å and 1 Mg at 2.04 Å. One O lies between the sites, with 1 Si at 1.62 Å and 1 Al at 1.76 Å. A 2-fold site of O is empty, 3.71 Å from the Mg, 2.07 Å from the Al and 3.63 Å from the O. A 4-fold site of Si is empty, 1.13 Å from the Mg, 2.82 Å from the Al and 1.40 Å from the O. A 2-fold site of O is empty, 1.43 Å from the Mg, 1.52 Å from the Al and 1.32 Å from the O."}}, {"method": "HSE06", "charge": -2, "stable_for_fermi_levels_eV": [3.36, 4.92], "net_spin_μB": 1, "structure": "One Mg lies 0.32 Å from a 4-fold site of Si, with 4 O at 1.86 to 1.99 Å. One Al lies on a 4-fold site of Si, with 4 O at 1.71 to 1.78 Å. Those two atoms are 3.36 Å apart. Its largest moments, in μB, are 0.93 on O.", "energy_eV": {"HSE06": -1174.399}, "of_which_Kumagai_Oba_correction_eV": 1.405, "nearest_atoms": ["Mg -0.42 1.31 0.96", "Al 0.42 -1.31 -0.96", "O -0.53 -2.63 -1.51", "O 1.40 -1.85 0.35", "O 1.36 -0.62 -2.21", "O -0.70 -0.01 -0.51", "O -1.09 2.88 0.21", "O 1.37 1.41 1.43", "O -1.48 0.44 2.24"], "next_state_found": {"method": "HSE06", "higher_by_eV": {"HSE06": 0.03}, "net_spin_μB": 1, "structure": "One Mg lies on a 4-fold site of Si, with 4 O at 1.86 to 1.98 Å. One Al lies on a 4-fold site of Si, with 4 O at 1.71 to 1.79 Å. Those two atoms are 3.33 Å apart. Its largest moments, in μB, are 0.94 on O."}}, {"method": "HSE06", "charge": -3, "stable_for_fermi_levels_eV": [4.92, 7.78], "net_spin_μB": 0, "structure": "One Si lies between the sites, with 4 O at 1.61 to 1.65 Å. One Al lies on a 4-fold site of Si, with 4 O at 1.72 to 1.78 Å. One Mg lies on a 4-fold site of Si, with 4 O at 1.86 to 2.03 Å. A 4-fold site of Si is empty, 1.35 Å from the Si, 4.23 Å from the Al and 4.42 Å from the Mg.", "energy_eV": {"HSE06": -1169.477}, "of_which_Kumagai_Oba_correction_eV": 2.977, "nearest_atoms": ["Si 0.50 0.58 -0.64", "Al -2.13 -0.65 0.17", "Mg 0.41 -1.18 2.04", "O 0.13 -0.06 -2.07", "O 2.02 0.41 -0.15", "O 0.11 2.15 -0.63", "O 2.12 1.75 -2.85", "O -0.42 -0.25 0.44", "O -2.73 0.83 -0.49", "O -3.13 -1.09 1.50", "O -2.19 -1.92 -1.01", "O -0.65 -2.65 2.45", "O 0.29 0.11 3.38", "O 2.14 -1.68 1.50"], "next_state_found": {"method": "HSE06", "higher_by_eV": {"HSE06": 0.36}, "net_spin_μB": 0, "structure": "One Al lies on a 4-fold site of Si, with 4 O at 1.67 to 1.77 Å. One Mg lies on a 4-fold site of Si, with 4 O at 1.87 to 1.92 Å. Those two atoms are 3.04 Å apart."}}], "search": {"charges_tried": [-5, -4, -3, -2, -1, 0, 1, 2, 3], "r2SCAN_relaxations_in_the_small_cell": 507, "r2SCAN_relaxations_in_the_main_cell": 94, "HSE06_relaxations": 59}, "host_crystal": {"lattice": "relaxed in r²SCAN", "primitive_cell_Å": ["4.9208 0.0000 0.0000", "-2.4604 4.2615 0.0000", "0.0000 0.0000 5.4165"], "atoms_Å": ["Si 2.3079 0.0000 3.6110", "Si -1.1539 1.9987 1.8055", "Si 1.3064 2.2628 0.0000", "O -1.0889 3.1153 2.9720", "O 0.3069 1.7608 1.1665", "O 0.7820 3.6469 4.7775", "O 3.2424 0.6146 2.4444", "O 1.3715 1.1462 4.2499", "O 2.7673 2.5007 0.6389"], "static_permittivity_in_r2SCAN_xx_yy_zz": [4.4, 4.4, 4.6], "supercells": {"small": {"atoms": 72, "nearest_image_Å": 10.1}, "main": {"atoms": 144, "nearest_image_Å": 13, "matrix": [[-2, 1, 0], [-2, -3, 0], [2, 1, 2]], "k_point": [0.23, -0.23, -0.25]}, "large": {"atoms": 288, "nearest_image_Å": 16.9}}}, "notes_on_the_results": {"notes_with_values_in_HSE06_unless_they_name_another_method": ["Al_Si–Mg_Si(+2) has another spin within 0.1 eV, so its spin is undecided.", "Al_Si–Mg_Si(+2) has more bonds between the host's anions than at -3, so its further holes may be held by the rearranged host as much as by the defect.", "Al_Si–Mg_Si(+1) has more bonds between the host's anions than at -3, so its further holes may be held by the rearranged host as much as by the defect.", "Al_Si–Mg_Si(0) has more of the host's atoms off their sites than at -3, so its further carriers may be held by the rearranged host as much as by the defect.", "Al_Si–Mg_Si(-3) has a charge correction of 3.0 eV, so its energy is less sure.", "Al_Si–Mg_Si(-3) fits a point charge poorly, so its correction may be off by 0.3 eV, by a rough estimate.", "Al_Si–Mg_Si(+1) has a state in which atoms of the host have joined or left their sites to take the further holes, which isn't counted. It would lie under the less positive charges for a Fermi level below 1.77 eV. The state that is given lies 0.63 eV above it.", "Al_Si–Mg_Si(+2) has a state in which atoms of the host have joined or left their sites to take the further holes, which isn't counted. It would lie under the less positive charges for a Fermi level below 1.14 eV. The state that is given lies 0.93 eV above it.", "Al_Si–Mg_Si(+3) has a state in which atoms of the host have joined or left their sites to take the further holes, which isn't counted. It would lie under the less positive charges for a Fermi level below 0.94 eV.", "Mg_Si(+1) has more of the host's atoms off their sites than at -2, so its further carriers may be held by the rearranged host as much as by the defect.", "Mg_Si(+1) wasn't searched in full, and its shape wasn't carried to further charges or to pairs, so a pair's binding against it may be too weak.", "Mg_Si(0) has more of the host's atoms off their sites than at -2, so its further carriers may be held by the rearranged host as much as by the defect.", "Mg_Si(+2) has a state in which atoms of the host have joined or left their sites to take the further holes, which isn't counted. It would lie under the less positive charges for a Fermi level below 1.37 eV."]}, "run_times": ["search of many r²SCAN relaxations, four at a time, in the small cell, 12 runs (72 atoms): 412 to 2,265 s each on 16 vCPUs (AMD EPYC).", "r²SCAN relaxation, in the main cell, 95 runs: 29 to 401 s each on 8 vCPUs (AMD EPYC, Intel Xeon).", "HSE06 band edges, in the primitive cell (9 atoms): 14 s on 32 vCPUs (AMD EPYC).", "r²SCAN band edges, in the primitive cell, 2 runs (9 atoms): 5 to 16 s each on 32 vCPUs (AMD EPYC).", "HSE06 relaxation, in the main cell, 60 runs: 5 to 104 s each on one H100.", "HSE06 relaxation, in the main cell, which ended unfinished: 611 s on one H100.", "r²SCAN relaxation, in the large cell: 27 s on 32 vCPUs (AMD EPYC).", "r²SCAN relaxation, in the large cell, 6 runs: 6 to 13 s each on one H100.", "PBE0 relaxation, in the main cell, 7 runs: 5 to 11 s each on one H100.", "PBE0 band edges, in the primitive cell (9 atoms): 12 s on 32 vCPUs (AMD EPYC)."]}